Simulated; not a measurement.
{"formula": "SbSeI", "space_group": "Pnma", "property": "relaxed structure and ground state", "method": {"name": "PBE", "program": "VASP 6.6.1", "in_general": "The crystal is relaxed with density functional theory in VASP, a plane-wave PAW code, using PBE, a GGA functional, with spin. DFT starts from a learned potential's guess (PET-MAD or PET-OMat) where that lies near the starting structure, and from the starting structure too where the guess goes far. A few collinear magnetic orders are tried wherever a moment survives, and the relaxation keeps the starting symmetry unless such an order lowers it. All this is at 0 K, for perfectly ordered crystals, without zero-point energy, spin–orbit coupling, a Hubbard U or long-range dispersion forces. VASP gives the energies, forces and stresses, and our own optimiser moves the atoms and the cell, with the stress corrected for the finite cutoff.", "caveats": ["Spin–orbit coupling, which is left out, may narrow this gap. In our tests on 207 iodides, pooled over methods from PBE and r²SCAN to hybrids and G₀W₀, it took 0.2 eV off the gap in the median, and up to 0.5."]}, "values": {"volume_Å3_per_atom": 35.98, "density_g_per_cm3": 5.04, "formation_energy_eV_per_atom": -0.319, "band_gap_eV": 1.39, "least_direct_gap_eV": 1.44, "magnetic_order": "none"}, "structure": {"cell": {"a": 9.155, "b": 4.183, "c": 11.275}, "sites": [["Sb", "4c", 0.0958, 0.25, 0.129], ["Se", "4c", 0.3335, 0.25, 0.4685], ["I", "4c", 0.0384, 0.25, 0.6916]], "relaxed_in": "PBE", "starting_structure": "a measured one from the Crystallography Open Database", "before_relaxation": {"space_group": "Pnma", "cell": {"a": 8.698, "b": 4.127, "c": 10.412}, "sites": [["Sb", "4c", 0.1183, 0.25, 0.1285], ["Se", "4c", 0.3346, 0.25, 0.4518], ["I", "4c", 0.0156, 0.25, 0.6735]]}}, "measured": ["Measured at an unlisted temperature: a = 8.698 Å, b = 4.127 Å and c = 10.412 Å (Ibanez et al., Journal of Solid State Chemistry, 1983; COD 1008204). The relaxed volume is 15.5% larger. In the measured cell, the relaxed fractional coordinates put every atom within 0.28 Å of its measured place."], "notes_on_the_results": {"notes": ["Relaxed SbSeI: space group Pnma, 12 atoms in the primitive cell, 35.98 Å³ per atom, 5.04 g/cm³", "Neighbours: Sb has 3 Se (1 at 2.64 and 2 at 2.84 Å) and 2 I at 3.16 Å. Se has 3 Sb (1 at 2.64 and 2 at 2.84 Å). I has 2 Sb at 3.16 Å (83° apart). The shortest Sb–Sb distance is 3.99 Å.", "The strongest bonds, judged by their lengths, form chains, and the shortest contact between those is Se–I at 3.69 Å.", "Formation energy: −0.319 eV per atom, from rhombohedral Sb (space group R-3m), trigonal Se (space group P3_121) and solid I₂ (space group Cmce).", "Magnetism: no moments survive from a start with parallel spins.", "Band gap (PBE): 1.39 eV, indirect, from a point near k = (0.36, 0.05, 0) to a point near k = (0.38, 0, 0.41). At their nearest, the two edges' k-points lie 0.24 Å⁻¹ apart. The least direct gap is 1.44 eV, at a point near k = (0.22, 0, 0.33). Spin–orbit coupling, which is left out, may narrow this gap. In our tests on 207 iodides, pooled over methods from PBE and r²SCAN to hybrids and G₀W₀, it took 0.2 eV off the gap in the median, and up to 0.5. Here k is in the reciprocal axes of the conventional cell."]}, "run_times": {"this_calculation": ["VASP, PBE single point (12 atoms, 12 k-points, spin-polarised, light settings): 96 s on 16 vCPUs (AMD EPYC).", "The learned potential PET-OMat, finite-difference Hessian to precondition DFT's relaxation, 2 runs (12 atoms): 11 to 12 s each on 4 vCPUs (Intel Xeon).", "VASP, PBE relaxation, 2 runs (12 atoms): 3.3 min (12 k-points, 6 steps) and 4.2 min (60 k-points, 3 steps) on 16 vCPUs.", "VASP, PBE single point with band energies (12 atoms, 24 k-points, bands at 108 k-points): 6.2 min on 16 vCPUs (AMD EPYC).", "Together these used 4.1 vCPU-hours."]}}